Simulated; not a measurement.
{"formula": "Ti3Pd12Al", "space_group": "P4/mmm", "property": "plasma frequency and Fermi velocity", "method": {"name": "r²SCAN", "program": "The DFT code and BoltzTraP2 26.3.1", "known_error": "In our tests on 28 metals, its plasma frequencies missed the measured ones by 13% in the median and were mostly too high, most of all in the magnets Fe and FeSn, at 1.7 and 2.6 times the measured."}, "notes": ["BoltzTraP2 interpolated the bands from 1467 irreducible k-points. The sums over the Fermi surface are at 300 K, without spin–orbit coupling. The plasma frequency is Drude's, unscreened. All electrons are taken to have one mean free path λ, which isn't calculated. Correlations that make electrons heavier are left out."], "structure": {"cell": {"a": 3.89, "c": 15.539}, "sites": [["Ti", "1a", 0, 0, 0], ["Ti", "2g", 0, 0, 0.2547], ["Pd", "1c", 0.5, 0.5, 0], ["Pd", "1d", 0.5, 0.5, 0.5], ["Pd", "2h", 0.5, 0.5, 0.2495], ["Pd", "4i", 0, 0.5, 0.1246], ["Pd", "4i", 0, 0.5, 0.3743], ["Al", "1b", 0, 0, 0.5]], "relaxed_in": "r²SCAN", "starting_structure": "a calculated one from the Alexandria database"}, "values": {"plasma_frequency_eV": 2.25, "rms_fermi_velocity_1e5_m_per_s": 4.39, "resistivity_times_mean_free_path_1e-16_ohm_m2": 47.5, "lowest_plasma_frequency_eV": 1.44, "highest_plasma_frequency_eV": 2.56, "resistivity_times_mean_free_path_along_best_axis_1e-16_ohm_m2": 37.1, "resistivity_times_mean_free_path_along_worst_axis_1e-16_ohm_m2": 108}, "ground_state": {"method": "r²SCAN", "program": "dft", "energy_above_hull_meV_per_atom": 0, "magnetic_order": "none"}, "notes_on_the_results": {"notes": ["The plasma frequency is 2.56 eV in the ab plane and 1.44 along c, with a root mean square of 2.25. On their own k-mesh, these sums have 0.15 states per eV and atom at the Fermi level.", "The resistivity times λ is 37.1 × 10⁻¹⁶ Ω m² in the ab plane and 108 along c, with a harmonic mean of 47.5."]}, "run_times": {"this_property": ["r²SCAN single point with band energies, 11 runs (16 atoms, 196 k-points): from 12 s (bands at 44 k-points) to 33 s (bands at 320 k-points) on 16 vCPUs, summing to 4.6 min.", "BoltzTraP2, band interpolation and Boltzmann transport, 5 runs (16 atoms, 11 bands): from 4 s (44 irreducible k-points) to 18 s (1,467 irreducible k-points) on 4 vCPUs (Intel Xeon), summing to 38 s.", "Together these used 76 vCPU-minutes."]}}